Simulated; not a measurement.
{"formula": "SrInGe", "space_group": "C2/m", "property": "orbital make-up of the electronic states", "method": {"name": "r²SCAN, with Löwdin's projections of the states", "program": "our DFT code", "known_error": "In our tests on 61 crystals, our DFT code and VASP agreed within 0.05 eV on a centre and 1 point on a share nine times in ten, but another choice of orbitals often changes a share by 10 to 60% of itself, and typically moves a centre by 0.1 eV, or by 0.3 for an early metal's d and 0.7 for a metal's p."}, "notes": ["Our DFT code projects the states on free atoms' orbitals, made orthogonal by Löwdin's method, and our own script averages over energy, so counts and shares are approximate.", "A shell's centre is the mean energy of the middle 80% of its filled states, over all its element's atoms, and its marks are the means around their 10% and 90% points. Its count includes its share of the bonds, so a formally empty shell has one too.", "Energies are from the Fermi level, and states are counted down to −17 eV. A shell may have gaps between its marks, so its centre is a mean and needn't be a level. Weight in a distant band can pull a mark far out, and the centre too.", "Densities of states are of both spins, and are converged to about 5%, except beside narrow peaks and in dips. Those at the Fermi level are averaged over about 0.1 eV, so beside a steep edge they take in its tail.", "The rest of the states lies in shells that aren't named, such as most elements' outer s, or in no orbital, as between the atoms. Most metals' empty p shells aren't projected on, so their neighbours' counts and shares take in part of that weight.", "The empty d shell of Sr is projected on for the shares, and not for the counts.", "The d shell of Sr is wide enough to take in part of the neighbours' states, so its weight at the Fermi level can be too high.", "These states are calculated without spin–orbit coupling, which would split In 5p."], "caution": "The crystal's structure or ground state is in some doubt; see the notes after the results.", "values": {"filled_shells": {"In 5s": {"electrons_per_atom": 1.2, "centre_eV": -5.97, "lower_mark_eV": -9.8, "upper_mark_eV": -2.6}, "In 5p": {"electrons_per_atom": 2.1, "centre_eV": -3.54, "lower_mark_eV": -9.0, "upper_mark_eV": -1.2}, "Ge 4s": {"electrons_per_atom": 1.5, "centre_eV": -8.41, "lower_mark_eV": -10.2, "upper_mark_eV": -3.9}, "Ge 4p": {"electrons_per_atom": 3.4, "centre_eV": -2.6, "lower_mark_eV": -5.6, "upper_mark_eV": -1.0}}, "states_at_the_fermi_level_per_eV_per_atom": 0.19, "mean_states_per_eV_per_atom_in_ranges_from_the_fermi_level": {"−1.5 to 0 eV": 0.33, "−0.3 to 0 eV": 0.12, "0 to 0.3 eV": 0.28, "0 to 1.5 eV": 0.53}, "shares_at_the_fermi_level_percent": {"Sr 4d": 30, "Ge 4p": 24, "In 5p": 19, "In 5s": 13, "Ge 4s": 4, "the rest": 9}, "states_at_the_fermi_level_per_eV_per_atom_of_its_element": {"Sr 4d": 0.17, "In 5s": 0.074, "In 5p": 0.11, "Ge 4s": 0.024, "Ge 4p": 0.14}}, "structure": {"cell": {"a": 11.626, "b": 4.411, "c": 7.69, "beta": 124.23}, "sites": [["Sr", "4i", 0.0615, 0, 0.326], ["In", "4i", 0.338, 0, 0.9317], ["Ge", "4i", 0.3236, 0, 0.2895]], "relaxed_in": "r²SCAN", "starting_structure": "a calculated one from the Alexandria database"}, "ground_state": {"method": "r²SCAN", "program": "our DFT code", "energy_above_hull_meV_per_atom": 29, "magnetic_order": "none"}, "notes_on_the_results": {"notes": ["Within 1.5 eV of the Fermi level the density of states, per eV and atom and averaged over about 0.1 eV, is highest (0.74) at +1.10 eV. Within 1.5 eV of the Fermi level it is lowest (0.089) at −0.25 eV.", "The remaining notes are on the crystal's structure and ground state.", "Another structure of this formula, one built by analogy with a form of SrGaGe, in space group P6_3/mmc, lies 13 meV per atom below the crystal."]}, "run_times": {"this_property": ["Our DFT code, r²SCAN single point with density of states, 2 runs (6 atoms, 9×9×9 k-mesh, 17×17×17 k-mesh for the density of states): 55 to 99 s each on 16 vCPUs.", "Of these, the runs added for the analysis of the shells (methods run: r²SCAN) used 15 vCPU-minutes.", "Of these, the runs added for the analysis of the Fermi level (methods run: r²SCAN) used 26 vCPU-minutes.", "A calculation may also rest on runs that weren't added for it."]}}